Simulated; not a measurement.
{"formula": "Rb2NaBiF6", "space_group": "Fm-3m", "property": "orbital make-up of the electronic states", "method": {"name": "r²SCAN, with Löwdin's projections of the states", "program": "our DFT code", "known_error": "In our tests on 61 crystals, our DFT code and VASP agreed within 0.05 eV on a centre and 1 point on a share nine times in ten, but another choice of orbitals often changes a share by 10 to 60% of itself, and typically moves a centre by 0.1 eV, or by 0.3 for an early metal's d and 0.7 for a metal's p."}, "notes": ["Our DFT code projects the states on free atoms' orbitals, made orthogonal by Löwdin's method, and our own script averages over energy, so counts and shares are approximate.", "A shell's centre is the mean energy of the middle 80% of its filled states, over all its element's atoms, and its marks are the means around their 10% and 90% points. Its count includes its share of the bonds, so a formally empty shell has one too.", "What a shell has below the lowest energy that is counted, as in the 2s bands of N, O and F, is left out, so its count can be short.", "Energies are from the valence-band top, and states are counted down to −12 eV, or −17 for Rb 4p and Bi 6s. A shell may have gaps between its marks, so its centre is a mean and needn't be a level. Weight in a distant band can pull a mark far out, and the centre too.", "The shares of the highest filled and the lowest empty state are means over any states that are degenerate with them. Those within 0.3 eV can differ, since a flatter band nearby can outweigh that state.", "The rest of the states lies in shells that aren't named, such as most elements' outer s, or in no orbital, as between the atoms. Most metals' empty p shells aren't projected on, so their neighbours' counts and shares take in part of that weight.", "These states are calculated without spin–orbit coupling, which would split Bi 6p and Rb 4p.", "The remaining notes are on the crystal's structure and ground state.", "Without spin–orbit coupling, the gap in r²SCAN of a compound of Pb, Bi or Po can be far wider than the real one, as it is in PbTe and Bi₂Te₃.", "With spin–orbit coupling a gap in r²SCAN is usually too narrow, so it needn't be nearer the real one than the gap without."], "values": {"filled_shells": {"Rb 4p": {"electrons_per_atom": 6.0, "centre_eV": -8.99, "lower_mark_eV": -9.1, "upper_mark_eV": -8.9}, "Bi 6s": {"electrons_per_atom": 1.8, "centre_eV": -7.11, "lower_mark_eV": -9.2, "upper_mark_eV": -0.1}, "Bi 6p": {"electrons_per_atom": 1.0, "centre_eV": -4.06, "lower_mark_eV": -4.7, "upper_mark_eV": -3.8}, "F 2p": {"electrons_per_atom": 5.7, "centre_eV": -2.66, "lower_mark_eV": -4.0, "upper_mark_eV": -1.9}}, "shares_within_0.3_eV_of_the_valence_band_top_percent": {"F 2p": 72, "Bi 6s": 25, "the rest": 3}, "shares_within_0.3_eV_of_the_conduction_band_bottom_percent": {"Bi 6p": 55, "F 2p": 13, "Bi 6s": 1, "the rest": 31}, "shares_of_the_highest_filled_state_percent": {"F 2p": 73, "Bi 6s": 26, "the rest": 1}, "shares_of_the_lowest_empty_state_percent": {"Bi 6p": 53, "F 2p": 11, "the rest": 36}}, "structure": {"cell": {"a": 8.983}, "sites": [["Rb", "8c", 0.25, 0.25, 0.25], ["Na", "4a", 0, 0, 0], ["Bi", "4b", 0.5, 0.5, 0.5], ["F", "24e", 0.2496, 0, 0]], "relaxed_in": "r²SCAN", "starting_structure": "a measured one from the Crystallography Open Database"}, "ground_state": {"method": "r²SCAN", "program": "our DFT code", "energy_above_hull_meV_per_atom": 16, "magnetic_order": "none"}, "notes_on_the_results": {"notes": ["The highest energy at which Rb 4p holds most of the states is −8.81 eV, and the next band begins 4.35 eV above that."]}, "run_times": {"this_property": ["Our DFT code, r²SCAN single point with density of states (10 atoms, 5×5×5 k-mesh, 11×11×11 k-mesh for the density of states): 6 s on 16 vCPUs (AMD EPYC)."]}}